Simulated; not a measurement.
{"formula": "TlAsO3", "space_group": "P-31c", "property": "band gap", "method": {"name": "HSE06, without phonons or spin–orbit coupling, but for the values that name the coupling", "program": "dft", "known_error": "In our tests on 150 semiconductors to which it gave 1 to 4 eV, HSE06 missed the measured gap by 0.3 eV on average, and was up to about 1 eV too narrow in ionic ones."}, "notes": ["HSE06's band edges were sought on its k-mesh, at points where the ground state's bands lie at or near their edges, and where its own levels pointed to a narrower gap. So a place that symmetry doesn't fix is usually taken from those bands, and is only rough.", "The change that spin–orbit coupling makes to the gap is from HSE06 made self-consistent with it.", "In our tests on 16 gaps under 4 eV, HSE06 with the coupling was 0.2 eV narrower than measured on average, and it can be 1 eV narrower in an ionic crystal.", "Coordinates of k are in the reciprocal axes of the conventional cell."], "values": {"band_gap_eV": 2.95, "gap_type": "indirect", "valence_top_at": "Γ", "conduction_bottom_at": "near k = (0.33, 0.33, 0.33)", "least_direct_gap_eV": 3.48, "least_direct_gap_at": "Γ", "band_gap_with_spin_orbit_eV": 2.82, "least_direct_gap_with_spin_orbit_eV": 3.32}, "structure": {"cell": {"a": 4.878, "c": 15.097}, "sites": [["Tl", "4f", "1/3", "2/3", 0.5728], ["As", "2a", 0, 0, 0.25], ["As", "2c", "1/3", "2/3", 0.25], ["O", "12i", 0.0488, 0.3333, 0.1816]], "relaxed_in": "r²SCAN+rVV10", "starting_structure": "a calculated one from the Alexandria database"}, "ground_state": {"method": "r²SCAN+rVV10", "program": "dft", "energy_above_hull_meV_per_atom": 0, "band_gap_eV": 2.46, "band_gap_with_spin_orbit_eV": 2.33, "magnetic_order": "none"}, "run_times": {"this_property": ["HSE06 single point (20 atoms, 48 k-points): 27 s on 16 vCPUs (Intel Xeon).", "HSE06 single point with band energies (20 atoms, 12 k-points, bands at 2 k-points): 15 s on 16 vCPUs (Intel Xeon).", "HSE06+SOC single point with band energies (20 atoms, 12 k-points, bands at 2 k-points): 90 s on 32 vCPUs (Intel Xeon).", "Together these used 59 vCPU-minutes."]}}